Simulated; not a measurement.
{"formula": "Fe2Mo3O8", "space_group": "P6_3mc", "property": "relaxed structure and ground state", "method": {"name": "rVV10", "program": "VASP 6.6.1", "in_general": "The crystal is relaxed with density functional theory in VASP, a plane-wave PAW code, using rVV10, a nonlocal van der Waals functional, with spin. DFT starts from a learned potential's guess (PET-MAD or PET-OMat) where that lies near the starting structure, and from the starting structure too where the guess goes far. A few collinear magnetic orders are tried wherever a moment survives, and the relaxation keeps the starting symmetry unless such an order lowers it. All this is at 0 K, for perfectly ordered crystals, without zero-point energy, spin–orbit coupling or a Hubbard U. VASP gives the energies, forces and stresses, and our own optimiser moves the atoms and the cell, with the stress corrected for the finite cutoff.", "caveats": ["This functional's exchange is a GGA's, which makes a magnetic insulator's gap far too narrow, or closes it. In our test rev-vdW-DF2 gave NiCl₂ 1.0 eV, where HSE06 gave 4.2.", "The ground state's runs didn't search the filling of the open d or f shell, so a state of lower energy, perhaps with a gap, may have been missed."]}, "notes": ["This functional's exchange is a GGA's, which makes a magnetic insulator's gap far too narrow, or closes it. In our test rev-vdW-DF2 gave NiCl₂ 1.0 eV, where HSE06 gave 4.2."], "values": {"volume_Å3_per_atom": 11.34, "density_g_per_cm3": 5.94, "formation_energy_eV_per_atom": -1.807, "band_gap_eV": 0.0, "magnetic_order": "antiferromagnetic", "net_spin_moment_μB_per_formula_unit": 0.0, "largest_atomic_spin_moment_μB": 3.28}, "structure": {"cell": {"a": 5.861, "c": 9.911}, "sites": [["Fe", "2b", "1/3", "2/3", 0], ["Fe", "2b", "1/3", "2/3", 0.4255], ["Mo", "6c", 0.1454, 0.8546, 0.696], ["O", "2a", 0, 0, 0.0523], ["O", "2b", "1/3", "2/3", 0.8006], ["O", "6c", 0.1693, 0.8307, 0.3154], ["O", "6c", 0.4895, 0.5105, 0.5764]], "relaxed_in": "rVV10", "starting_structure": "a measured one from the Crystallography Open Database", "before_relaxation": {"space_group": "P6_3mc", "cell": {"a": 5.781, "c": 10.06}, "sites": [["Fe", "2b", "1/3", "2/3", 0], ["Fe", "2b", "1/3", "2/3", 0.4384], ["Mo", "6c", 0.146, 0.854, 0.7004], ["O", "2a", 0, 0, 0.0581], ["O", "2b", "1/3", "2/3", 0.8018], ["O", "6c", 0.1665, 0.8335, 0.3152], ["O", "6c", 0.4872, 0.5128, 0.5859]]}}, "measured": ["Measured at an unlisted temperature: a = 5.781 Å and c = 10.060 Å (Kanazawa and Sasaki, Acta Crystallographica C, 1986; COD 9007714). The relaxed volume is 1.3% larger. In the measured cell, the relaxed fractional coordinates put every atom within 0.09 Å of its measured place."], "notes_on_the_results": {"notes": ["Relaxed Fe₂Mo₃O₈: space group P6_3mc, 26 atoms in the primitive cell, 11.34 Å³ per atom, 5.94 g/cm³", "Neighbours: Fe1 has 4 O (3 at 1.95 and 1 at 1.98 Å) [FeO₄ tetrahedron, angles 106 to 113°]. Fe2 has 6 O (3 at 1.99 and 3 at 2.18 Å) [FeO₆ octahedron, angles 78 to 94°]. Mo has 6 O at 2.00 to 2.17 Å and 2 Mo at 2.56 Å [MoO₆ octahedron, angles 79 to 101°]. O1 has 3 Mo at 2.05 Å. O2 has 1 Fe at 1.98 Å and 3 Mo at 2.17 Å. O3 has 1 Fe at 1.99 Å and 2 Mo at 2.00 Å. O4 has 2 Fe at 1.95 and 2.18 Å and 2 Mo at 2.13 Å. The shortest Fe–Mo distance is 3.29 Å and Fe–Fe 3.46 Å.", "DFT ends in this structure from the starting structure.", "Formation energy: −1.807 eV per atom, from ferromagnetic bcc Fe (space group Im-3m), bcc Mo (space group Im-3m) and O₂ molecules.", "Magnetism: antiferromagnetic, with no net moment. Spins are opposed in all of the Fe1–Fe2 pairs at 3.46 Å and in none at 4.22 Å. The spins form alternating (100) layers, 1.7 to 3.4 Å apart. The moments within atomic spheres, whose radii are about 0.4 of each atom's shortest bond and so grow with it, are Fe1 ±3.23, Fe2 ±3.28, Mo ±0.06, O2 ±0.06, O3 ±0.04, O4 ±0.05 μB.", "This is the lowest state found from 16 collinear starts. On the structure relaxed from parallel spins, rougher runs with fewer k-points give the states these energies in meV per Fe, by the share of pairs that are opposed: this order (all of Fe1–Fe2 at 3.45 Å, none at 4.27 Å and all of Fe1–Fe1 at 6.03 Å), −8.7; all of Fe1–Fe2 at 3.45 Å, all at 4.27 Å and none of Fe1–Fe1 at 6.03 Å, −4.9; half of Fe1–Fe2 at 3.45 Å, half at 4.27 Å and none of Fe1–Fe1 at 6.03 Å, −4.4; parallel, 0. With each relaxed and with the full k-points, this state lies 17.4 meV per Fe below parallel spins. The list leaves out further states, from −2.8 up.", "The Fe ions lie on a symmetry axis with their d level partly filled. Uniform strains that split it led to no clearly lower state, but no run started from a Jahn–Teller distortion that alternates from ion to ion. So rVV10 could have missed a gap that needs such a distortion, or an order of the orbitals or charges.", "Band gap (rVV10): none, or under 0.05 eV, as the valence and conduction bands touch or nearly do. The density of states at the Fermi level, averaged over about 0.1 eV, is 0.88 per eV per atom."]}, "run_times": {"this_calculation": ["VASP, rVV10 single point, 53 runs: from 1.7 min (26 atoms, 75 k-points, light settings) to 88 min (52 atoms, 96 k-points, spin-polarised) on 32 vCPUs, summing to 13 h.", "The learned potential PET-OMat, finite-difference Hessian to precondition DFT's relaxation, 12 runs: from 9 s (26 atoms) to 18 s (52 atoms) on 4 vCPUs, summing to 2.6 min.", "VASP, rVV10 relaxation, 12 runs (spin-polarised): from 12 min (26 atoms, 75 k-points, 3 steps) to 3.0 h (52 atoms, 45 k-points, 7 steps) on 32 vCPUs, summing to 13 h.", "VASP, rVV10 single point with band energies (26 atoms, 196 k-points, bands at 78 k-points, spin-polarised): 40 min on 32 vCPUs (AMD EPYC).", "Together these used 840 vCPU-hours."]}}